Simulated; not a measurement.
{"formula": "AgAuZn2", "space_group": "Fm-3m", "property": "Seebeck coefficient against doping and temperature", "of": {"carriers": "holes"}, "method": {"name": "Boltzmann equation at a constant relaxation time, on HSE06's bands with spin–orbit coupling, as our own script fitted them to its levels and r²SCAN's", "program": "The DFT code and BoltzTraP2 26.3.1", "known_error": "In our tests on five undoped semimetals at 300 K, it had the wrong sign in two, and missed the measured coefficients by 8 to 79 μV/K, while it gave another, Fe₂VAl, a false gap of about 1 eV. In later tests with the DFT code on ScAs and WSi₂, whose bands overlap by over 1 eV, it had the right signs, and missed their small coefficients by up to 7 μV/K. Our only test on a doped crystal whose bands overlap by over 0.1 eV in r²SCAN was Cu₃SbSe₄, which is really a semiconductor, and there it missed measured coefficients by up to 370 μV/K."}, "notes": ["Each mass is that of one parabolic band with as many holes and the same conductivity or Seebeck coefficient. Those are of the holes alone, and count the undoped crystal's own among them. The Seebeck mass is null where no such band was found.", "While one sign of carrier conducts, the coefficient depends on how the relaxation time changes with energy, and not on its length. The second set of values has scattering in proportion to the density of states, which in doped crystals missed measurements by more, nearly always falling short, and sometimes had the wrong sign. Among undoped semimetals it had the measured sign in CoSi, NbP, NbAs, TaAs and ScAs, but on r²SCAN's bands not in Fe₂VAl.", "Doping only moves the Fermi level in the static crystal's bands, which is crude at 10²¹ per cm³. Phonon drag and polarons are left out, and whether the crystal can be so doped or so heated isn't calculated."], "caution": "Some of these results are doubtful; see the notes after them.", "structure": {"cell": {"a": 6.283}, "sites": [["Ag", "4a", 0, 0, 0], ["Au", "4b", 0.5, 0.5, 0.5], ["Zn", "8c", 0.25, 0.25, 0.25]], "relaxed_in": "r²SCAN", "starting_structure": "a measured one from the Crystallography Open Database"}, "values": {"seebeck_coefficient_microvolt_per_K": null}, "ground_state": {"method": "r²SCAN", "program": "dft", "energy_above_hull_meV_per_atom": 0, "magnetic_order": "none"}, "notes_on_the_results": {"notes": ["The interpolation misses further points by about 15 meV, which is more than our check allows. So the figures are only a guide, and aren't counted as this crystal's values.", "The bands are r²SCAN's, corrected by a fit to HSE06's own levels at 65 k-points. Near the edges the fit misses a point that is left out of it by about 16 meV, on average.", "The bands have an overlap of 5.71 eV, against an overlap of 5.20 eV in r²SCAN with spin–orbit coupling. A narrow gap or an overlap can change much with the method, and these results with it.", "Within 0.3 eV of their top, the valence bands have maxima at Γ (one valley).", "BoltzTraP2 interpolated the bands from 707 k-points that symmetry leaves distinct, and misses further points in and around the overlap by about 15 meV.", "If the real crystal has a gap, even HSE06 may leave it too narrow or closed, since the structure was relaxed without one, which can move the bonds that set it.", "The undoped crystal's own electrons and holes change the coefficient by 10 μV/K or more up to 10²¹ per cm³ at 300 K, up to 10²¹ at 600 K and up to 10²¹ at 900 K, and the second set's often at heavier doping and lower temperature too. Those values hang on the overlap, and on giving electrons and holes the same relaxation time.", "The undoped values hang on the overlap, and the coefficient above all on the assumption that electrons and holes have the same relaxation time.", "The highest power factor is sought among the dopings of 10¹⁷ to 10²¹ per cm³ that give the coefficient the carriers' own sign, and leave the Fermi level within 0.5 eV of the overlap. At 600 and 900 K it is still rising at one of those limits. At 300, 600 and 900 K its coefficient is under 100 μV/K in size, so the carriers' own conduction of heat would leave a poor thermoelectric.", "The remaining notes are on the crystal's structure and ground state.", "Learned potentials relaxed some other structures of this formula and put them higher, and DFT didn't calculate them, so one may still be lower."]}, "run_times": {"this_property": ["r²SCAN+SOC single point with band energies, 7 runs (4 atoms, 1,024 k-points): from 9 s (bands at 4 k-points) to 30 s (bands at 94 k-points) on 4 vCPUs (AMD EPYC), summing to 2.2 min.", "r²SCAN+SOC single point with band energies, 4 runs (4 atoms, 1,024 k-points): from 9 s (bands at 127 k-points) to 18 s (bands at 128 k-points) on 16 vCPUs (AMD EPYC), summing to 50 s.", "Gaussian-process model of a hybrid's correction to the bands, 4 runs: 2 s each on 4 vCPUs (AMD EPYC), summing to 8 s.", "HSE06+SOC single point with band energies, 3 runs (4 atoms, 5×5×5 k-mesh, light settings): from 3.4 min (bands at 17 k-points) to 7.2 min (bands at 21 k-points) on 16 vCPUs (AMD EPYC), summing to 14 min.", "BoltzTraP2, band interpolation and Boltzmann transport (4 atoms, 9 bands, 707 irreducible k-points): 48 s on 4 vCPUs (AMD EPYC).", "BoltzTraP2, band interpolation and search for valleys (4 atoms, 9 bands, 707 irreducible k-points): 42 s on 4 vCPUs (AMD EPYC).", "Together these used 4.3 vCPU-hours."]}}